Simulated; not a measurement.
{"formula": "C8H12O4", "space_group": "P-1", "property": "orbital make-up of the electronic states", "method": {"name": "r²SCAN+rVV10, with Löwdin's projections of the states", "program": "our DFT code", "known_error": "In our tests on 61 crystals, our DFT code and VASP agreed within 0.05 eV on a centre and 1 point on a share nine times in ten, but another choice of orbitals often changes a share by 10 to 60% of itself, and typically moves a centre by 0.1 eV, or by 0.3 for an early metal's d and 0.7 for a metal's p."}, "notes": ["Our DFT code projects the states on free atoms' orbitals, made orthogonal by Löwdin's method, and our own script averages over energy, so counts and shares are approximate.", "A shell's centre is the mean energy of the middle 80% of its filled states, over all its element's atoms, and its marks are the means around their 10% and 90% points. Its count includes its share of the bonds, so a formally empty shell has one too.", "What a shell has below the lowest energy that is counted, as in the 2s bands of N, O and F, is left out, so its count can be short.", "Energies are from the valence-band top, and states are counted down to −12 eV. A shell may have gaps between its marks, so its centre is a mean and needn't be a level. Weight in a distant band can pull a mark far out, and the centre too.", "The shares of the highest filled and the lowest empty state are means over any states that are degenerate with them. Those within 0.3 eV can differ, since a flatter band nearby can outweigh that state.", "The rest of the states lies in shells that aren't named, such as most elements' outer s, or in no orbital, as between the atoms.", "The remaining notes are on the crystal's structure and ground state.", "In a crystal of molecules, the gap in r²SCAN+rVV10 was typically 35 to 45% narrower than by G₀W₀ in our tests."], "values": {"filled_shells": {"C 2p": {"electrons_per_atom": 2.7, "centre_eV": -4.48, "lower_mark_eV": -8.3, "upper_mark_eV": -1.5}, "H 1s": {"electrons_per_atom": 0.6, "centre_eV": -4.78, "lower_mark_eV": -9.1, "upper_mark_eV": -1.8}, "O 2p": {"electrons_per_atom": 4.6, "centre_eV": -3.59, "lower_mark_eV": -8.0, "upper_mark_eV": -0.6}}, "shares_within_0.3_eV_of_the_valence_band_top_percent": {"O 2p": 64, "C 2p": 28, "H 1s": 5, "the rest": 3}, "shares_within_0.3_eV_of_the_conduction_band_bottom_percent": {"C 2p": 50, "O 2p": 32, "H 1s": 12, "the rest": 6}, "shares_of_the_highest_filled_state_percent": {"O 2p": 63, "C 2p": 30, "H 1s": 4, "the rest": 3}, "shares_of_the_lowest_empty_state_percent": {"C 2p": 49, "O 2p": 31, "H 1s": 13, "the rest": 7}}, "structure": {"cell": {"a": 5.811, "b": 7.289, "c": 9.81, "alpha": 83.95, "beta": 77.49, "gamma": 73.97}, "sites": [["C", "2i", 0.0841, 0.3719, 0.2115], ["C", "2i", 0.1063, 0.6605, 0.8589], ["C", "2i", 0.1829, 0.8787, 0.2153], ["C", "2i", 0.1959, 0.0572, 0.1182], ["C", "2i", 0.29, 0.1882, 0.1955], ["C", "2i", 0.3475, 0.0727, 0.33], ["C", "2i", 0.387, 0.8654, 0.2957], ["C", "2i", 0.391, 0.722, 0.4188], ["H", "2i", -0.0001, 0.5934, 0.6801], ["H", "2i", 0.141, 0.4968, 0.1599], ["H", "2i", 0.1597, 0.1244, 0.7347], ["H", "2i", 0.1938, 0.1081, 0.4179], ["H", "2i", 0.2226, 0.7515, 0.1549], ["H", "2i", 0.2309, 0.768, 0.5011], ["H", "2i", 0.3069, 0.0205, 0.0158], ["H", "2i", 0.3541, 0.3159, 0.8281], ["H", "2i", 0.3951, 0.5822, 0.386], ["H", "2i", 0.4547, 0.2181, 0.1311], ["H", "2i", 0.5082, 0.0938, 0.3599], ["H", "2i", 0.4452, 0.2924, 0.5393], ["O", "2i", 0.0418, 0.8349, 0.9074], ["O", "2i", 0.0403, 0.0964, 0.6885], ["O", "2i", 0.2975, 0.5478, 0.876], ["O", "2i", 0.3847, 0.1828, 0.8031]], "relaxed_in": "r²SCAN+rVV10", "starting_structure": "a measured one from the Crystallography Open Database"}, "ground_state": {"method": "r²SCAN+rVV10", "program": "our DFT code", "energy_above_hull_meV_per_atom": 156, "magnetic_order": "none"}, "notes_on_the_results": {"notes": ["The remaining notes are on the crystal's structure and ground state.", "Its volume ends 7% smaller than in the measured structure from which it began. The calculation leaves out thermal and zero-point expansion."]}, "run_times": {"this_property": ["Our DFT code, r²SCAN+rVV10 single point with density of states (48 atoms, 60 k-points, 480-point k-mesh for the density of states): 1.8 min on 16 vCPUs (Intel Xeon)."]}}